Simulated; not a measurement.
{"formula": "Re2O5(SO4)2", "space_group": "Pbcm", "property": "spin–orbit splittings at the band edges", "method": {"name": "r²SCAN with spin–orbit coupling", "program": "dft", "known_error": "In our tests on 11 semiconductors with no atom heavier than tellurium, r²SCAN's split-off energies were typically 5% under the measured ones (in Carrier and Wei, arXiv:cond-mat/0403409), while its gaps are usually too narrow, and its spin splittings have had only one test against measurement (Sakano et al., arXiv:1205.3005)."}, "notes": ["The bands, and so the gap, were made self-consistent with spin–orbit coupling, with no atom moved.", "The crystal has an inversion, which with time reversal keeps every level twofold, so no band's spins are split.", "The remaining notes are on the crystal's structure and ground state.", "The gap in r²SCAN+rVV10 is typically 20 to 30% too narrow, by our tests.", "With spin–orbit coupling a gap in r²SCAN+rVV10 is usually too narrow, so it needn't be nearer the real one than the gap without."], "caution": "Some of these results are doubtful; see the notes after them.", "values": {"r²SCAN_gap_without_the_coupling_eV": 2.6, "r²SCAN_gap_with_the_coupling_eV": 2.49, "valence_top_at": "Γ", "conduction_bottom_at": "Γ", "valence_spin_splitting_meV": 0, "valence_spin_splitting_coefficient_α_eV_Å": 0, "conduction_spin_splitting_meV": 0, "conduction_spin_splitting_coefficient_α_eV_Å": 0}, "structure": {"cell": {"a": 7.062, "b": 7.145, "c": 16.888}, "sites": [["Re", "8e", 0.233, 0.1577, 0.1021], ["S", "4c", 0.643, 0.25, 0], ["S", "4d", 0.2627, 0.872, 0.25], ["O", "4c", 0.1916, 0.25, 0], ["O", "4d", 0.0608, 0.8775, 0.25], ["O", "4d", 0.3647, 0.7016, 0.25], ["O", "8e", 0.0049, 0.1151, 0.1239], ["O", "8e", 0.2322, 0.6094, 0.5361], ["O", "8e", 0.2755, 0.1421, 0.6503], ["O", "8e", 0.3397, 0.5075, 0.6792], ["O", "8e", 0.4763, 0.6569, 0.0605]], "relaxed_in": "r²SCAN+rVV10", "starting_structure": "a measured one from the Crystallography Open Database"}, "ground_state": {"method": "r²SCAN+rVV10", "program": "dft", "energy_above_hull_meV_per_atom": 0, "magnetic_order": "none"}, "notes_on_the_results": {"notes": ["Without the coupling, the conduction edge at Γ has three levels within 71 meV. With it, the second pair of levels there lies 40 meV higher than the first, and the third 149 meV higher. The closest fit to one threefold level has a split-off energy of 120 meV, with the reverse of the coupling's sign in p orbitals. That doesn't count as a value, since without the coupling another level lies only 46 meV beyond them, and may be among those pairs.", "Without the coupling, the valence edge isn't a threefold level that lies clear of the other bands, so it gets no split-off energy.", "The remaining notes are on the crystal's structure and ground state.", "The ground state's band edges weren't searched for again with spin–orbit coupling, so its gap with that may be too wide."]}, "run_times": {"this_property": ["r²SCAN single point, 2 runs (68 atoms): 16 s (12 k-points) and 36 s (60 k-points) on 16 vCPUs (Intel Xeon).", "r²SCAN single point with band energies, 3 runs (68 atoms, 12 k-points): from 17 s (bands at 6 k-points) to 31 s (bands at 33 k-points) on 16 vCPUs (Intel Xeon), summing to 72 s.", "r²SCAN+SOC single point with band energies (68 atoms, 12 k-points, with a search for the band edges over many further k-points): 70 s on 16 vCPUs (Intel Xeon).", "Together these used 52 vCPU-minutes."]}}